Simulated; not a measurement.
{"formula": "Pd2AuGa4", "space_group": "C2/m", "property": "electric field gradients and quadrupole couplings", "method": {"name": "r²SCAN", "program": "our DFT code", "known_error": "These runs use's own PAW data, which differ from the ground state's."}, "notes": ["The gradients are for atoms at rest. Vzz is the tensor's principal value of largest size. A coupling is the size of eQVzz/h, for the isotope's tabulated quadrupole moment Q (Stone, IAEA, INDC(NDS)-0833, 2021). A site's number counts its element's sites in the structure's order.", "Spin–orbit coupling is left out, which can move the gradients at and beside Au. In our tests it moved some heavy elements' by next to nothing, and Bi's in Bi₂Se₃ by over half."], "caution": "Some of these results are doubtful; see the notes after them.", "structure": {"cell": {"a": 7.268, "b": 3.583, "c": 9.557, "beta": 103.63}, "sites": [["Pd", "4i", 0.0935, 0, 0.2964], ["Au", "2a", 0, 0, 0], ["Ga", "4i", 0.1781, 0, 0.5792], ["Ga", "4i", 0.3572, 0, 0.156]], "relaxed_in": "r²SCAN", "starting_structure": "a calculated one from the Alexandria database"}, "values": {"sites": {"Pd": {"Vzz_1e21_V_per_m2": -8.09, "asymmetry": 0.62, "isotope": "105Pd", "quadrupole_coupling_size_MHz": 129, "highest_NQR_line_MHz": 36.4}, "Au": {"Vzz_1e21_V_per_m2": -31.4, "asymmetry": 0.54, "Vzz_axis": "towards a neighbouring Pd", "isotope": "197Au", "quadrupole_coupling_size_MHz": 416, "highest_NQR_line_MHz": 218}, "Ga1": {"Vzz_1e21_V_per_m2": 5.17, "asymmetry": 0.39, "isotope": "69Ga", "quadrupole_coupling_size_MHz": 21.4, "highest_NQR_line_MHz": 11.0}, "Ga2": {"Vzz_1e21_V_per_m2": -4.98, "asymmetry": 0.27, "isotope": "69Ga", "quadrupole_coupling_size_MHz": 20.6, "highest_NQR_line_MHz": 10.4}}}, "ground_state": {"method": "r²SCAN", "program": "our DFT code", "energy_above_hull_meV_per_atom": 71, "magnetic_order": "none"}, "notes_on_the_results": {"notes": ["By Löwdin's projections in our DFT code, Au's d orbitals hold 9.56 electrons, and dxy + dx²−y² − (dxz + dyz)/2 − dz² is +0.03, with z along the axis of Vzz. These counts move charge from anions to cations, so they compare only between sites with like neighbours, and to about 0.03 electron. A positive imbalance makes Vzz more positive, but uneven p orbitals, which aren't counted, often outweigh it.", "The gradient at Pd is what is left of large parts that cancel. In our repeats of gradients over 0.3 × 10²¹ V/m² that passed our other checks, our DFT code's and VASP's sizes differed by over a quarter at 3 of 36 sites of Pd.", "The gradient at Au is less sure than the known error says. Those of linear gold(I) were 11 to 38% too small, and those of square-planar gold(III) up to 1.9 mm/s off, most of all where the measured one is near zero.", "At Pd, Ga1 and Ga2, a coarser mesh of k-points may change the gradient by up to a quarter, or by 0.04 × 10²¹ V/m² where it is small."]}, "run_times": {"this_property": ["Our DFT code, r²SCAN single point with electric field gradients (7 atoms, 3,380 k-points): 52 s on 16 vCPUs (Intel Xeon).", "Our DFT code, r²SCAN single point with electric field gradients on a coarser k-mesh as a check (7 atoms, 1,600 k-points): 57 s on 4 vCPUs (Intel Xeon).", "Our DFT code, r²SCAN single point (7 atoms, 784 k-points): 17 s on 16 vCPUs (Intel Xeon).", "Together these used 22 vCPU-minutes."]}}